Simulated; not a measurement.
{"formula": "K2Y2NpS6", "space_group": "C2/m", "property": "Mössbauer parameters", "of": {"nucleus": "237Np"}, "method": {"name": "r²SCAN+rVV10", "program": "dft", "known_error": "In our tests its isomer shifts missed 6 measured ones by 6 mm/s on average, of a range of 92."}, "notes": ["The parameters are for atoms at rest. They are calculated with harder PAW data than usual. Velocities are for the γ ray of 59.54 keV. The coupling is eQVzz, for the ground level's tabulated quadrupole moment Q of +3886 mb (Stone, IAEA, INDC(NDS)-0833, 2021).", "The isomer shift is against NpAl₂, from the density at the nucleus by a straight line that is fitted to the measured shifts of 6 sites. So few sites, of which only one is in a metal, make the known error itself unsure. The one of Np(VI) was missed by 16 mm/s when it was left out of the fit. We haven't compared this nucleus's calculated couplings with measured ones.", "Spin–orbit coupling is left out, which can move the gradients at and beside Np. In our tests it moved some heavy elements' by next to nothing, and Bi's in Bi₂Se₃ by over half.", "The gradients are those of the magnetic state, whose order, uneven filling of the orbitals or slight distortion can give a site a gradient or an asymmetry that the structure's symmetry forbids.", "The remaining notes are on the crystal's structure and ground state.", "A partly filled 5f shell has several states in r²SCAN, and a calculation can end in one that is up to 0.1 eV per atom above the lowest, with another gap and another ranking of the magnetic orders.", "The ground state's moments on neptunium are the spins alone, without the orbital moments that spin–orbit coupling brings. The real moments on neptunium, and their order, may be quite different, or they may vanish.", "r²SCAN puts the filled 5f levels of neptunium too high and the empty ones too low, so the real gap may be much wider than r²SCAN's.", "With spin–orbit coupling a gap in r²SCAN+rVV10 is usually too narrow, so it needn't be nearer the real one than the gap without.", "r²SCAN+rVV10 can choose the wrong magnetic order, or give one to a crystal that really has none."], "structure": {"cell": {"a": 6.928, "b": 11.978, "c": 7.736, "beta": 107.57}, "sites": [["K", "4g", 0, 0.1689, 0], ["Y", "4h", 0, 0.3339, 0.5], ["Np", "2c", 0, 0, 0.5], ["S", "4i", 0.2597, 0, 0.301], ["S", "8j", 0.2304, 0.1652, 0.6989]], "relaxed_in": "r²SCAN+rVV10", "starting_structure": "a calculated one from the Alexandria database"}, "values": {"sites": {"Np": {"isomer_shift_mm_per_s": -4, "quadrupole_coupling_mm_per_s": null}}}, "ground_state": {"method": "r²SCAN+rVV10", "program": "dft", "energy_above_hull_meV_per_atom": 15, "magnetic_order": "antiferromagnetic"}, "notes_on_the_results": {"notes": ["At Np the calculation gives a quadrupole coupling eQVzz of +26.79 mm/s, from Vzz = +13.7 at 63° to its shortest bond (to S) and η = 0.17, with Vzz in 10²¹ V/m².", "No quadrupole coupling is given as a value, since the f shell may be partly filled, and this calculation can't be relied on for which of its orbitals are filled.", "No hyperfine field is given, since at Np it usually comes mostly from the 5f electrons' orbital moment, which needs spin–orbit coupling."]}, "run_times": {"this_property": ["r²SCAN+rVV10 single point with electric field gradients (22 atoms, 80 k-points, spin-polarised, 800 eV cutoff): 5.2 min on 16 vCPUs (Intel Xeon)."]}}